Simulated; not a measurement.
{"formula": "Ni2Ga2Ge", "space_group": "P-3m1", "property": "optical response and colour of a metal", "method": {"name": "r²SCAN", "program": "dft", "known_error": "In our tests on 21 metals, its reflectance near 633 nm missed the measured one by 4 percentage points in the median, but by 19 to 28 in copper, TiN and AuAl₂, and in an earlier test by 38 in VN."}, "notes": ["The spectrum is that of independent particles, without local fields or spin–orbit coupling. The free electrons' damping isn't calculated, but taken as 0.1 eV. The transitions between bands are smeared by 0.1 eV, and their lifetimes, which would smooth peaks and dips, are left out.", "A reflectance is a flat surface's at normal incidence, and the colour is that of its mirror reflection in daylight. They and ε are means over polarisations. The film is free-standing and has that mean ε, and the sunlight is AM1.5G. The sphere is far smaller than the wavelength, and a value for a range is a mean over photon energy.", "The lowest plasmon is taken as the first energy at which ε₁ rises through zero with an ε₂ under 2, or under 5 if that zero is sharp. The strongest peak of energy loss can lie far higher. Over 8 eV ε₁ often grazes zero, so the plasmon can be many eV wide, and another zero could have counted. Its energy hasn't been tested against measurement."], "structure": {"cell": {"a": 4.013, "c": 4.907}, "sites": [["Ni", "2d", "1/3", "2/3", 0.1436], ["Ga", "2d", "1/3", "2/3", 0.6357], ["Ge", "1a", 0, 0, 0]], "relaxed_in": "r²SCAN", "starting_structure": "a calculated one from the Alexandria database"}, "values": {"unscreened_plasma_energy_of_free_electrons_eV": 5.12, "least_unscreened_plasma_energy_over_polarisations_eV": 3.8, "polarisation_of_plasmon_and_onset": "across c", "lowest_plasmon_eV": 16.47, "interband_onset_eV": null, "reflectance_percent": {"450 nm": 49, "550 nm": 52, "633 nm": 56, "650 nm": 57}, "permittivity_at_633_nm": {"ε1": -1.5, "ε2": 22}, "interband_ε2": {"0.5 eV": 27, "0.75 eV": 24, "1 eV": 28, "1.25 eV": 26, "1.5 eV": 27, "2 eV": 20, "3 eV": 13, "5 eV": 13}, "plasmonic_quality_−ε1/ε2_at_633_nm": 0.07, "colour_CIELAB": {"L*": 78, "a*": 2, "b*": 3, "C*": 4}, "sunlight_absorbed_by_an_opaque_piece_percent": 43, "daylight_through_a_10_nm_film_percent": 24, "width_of_hyperbolic_range_eV": 0.0, "absorption_of_a_small_sphere_in_water_um2_per_um3": {"400 to 700 nm": 15, "700 to 1350 nm": 5.1}, "mean_interband_ε2_from_800_to_2500_nm": 26}, "ground_state": {"method": "r²SCAN", "program": "dft", "energy_above_hull_meV_per_atom": 51, "magnetic_order": "none"}, "notes_on_the_results": {"notes": ["The free electrons' plasma energy is 5.12 eV (5.7 across c and 3.8 along c). The plasmon is given for light polarised across c, where the crystal conducts best. That polarisation's ε₁ first rises through zero at 2.42 eV, but with an ε₂ of 16 that is too damped to count as a plasmon. The lowest zero that is sharp, or has little loss, is the plasmon at 16.47 eV.", "Up to 8 eV, the mean ε₂ of the transitions between bands has local peaks of 28 at 1.0 eV and 16 at 4.1 eV. For light polarised across c, the ε₂ of the transitions between bands is already over 1 at 0.3 eV, the lowest energy that is looked at, so no onset is given. A clear window, in which it stays under 1 just above the plasmon, is looked for only where the plasmon lies under 5 eV.", "At 633 nm, by axis, ε is −2.8 + 21i across c and 1.3 + 23i along c. Depending on the polarisation, it reflects 57% across c and 55% along c, a contrast of 2 points.", "The absorption of a small sphere of it in water has no strong, clear peak between 0.5 and 5 eV, but rises to 42 μm² per μm³ by 5 eV. The sphere's plasmon needs ε₁ near −3.5 and a small ε₂.", "From 0.63 eV to 2.41 eV, ε₁ is negative for one polarisation and positive for another, and that is the widest of several such stretches. But to count as hyperbolic it has to be larger in size than ε₂ in both, and no such range is 0.05 eV wide. Within that stretch it comes nearest at 0.78 eV, where ε is −25 + 33i across c and 16 + 28i along c."]}, "run_times": {"this_property": ["r²SCAN single point with independent-particle optics (5 atoms, 972 k-points, 71 bands, k·p interpolation between the k-points): 25 s on 4 vCPUs (AMD EPYC)."]}}